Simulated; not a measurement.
{"formula": "Tl3BSe3", "space_group": "P2_1/m", "property": "point defect", "of": {"defect": "Se on Tl's site", "site": ["Tl", "4f", 0.2679, 0.5571, 0.6672]}, "method": {"name": "r²SCAN+rVV10 supercell at one k-point, searched from several starting structures in PBEsol, corrected for its size, and set against HSE06's band edges", "program": "VASP 6.6.1, with our DFT code for the band edges and the permittivity, and pydefect 0.10.1 for the correction"}, "notes": ["Charges from +3 to +1 were calculated, in a supercell of 56 atoms whose images lie 12.2 Å apart. There, at one mean-value k-point, away from Γ, VASP relaxed eleven defect structures with PBEsol, and then, with r²SCAN+rVV10, the best at each charge that the defect held. A relaxation stops, often at its first step in the second functional, once it is predicted to gain under 4 meV more in the first or 8 meV in the second, and that gain is counted. One that runs out of steps may have up to 50 meV left. The size correction (after Kumagai and Oba) uses a static permittivity of 22 to 32 by axis. Of two sites it is on the one that is lowest at a charge of +3, by 0.49 eV in PBEsol. Its other charges were started only there, and on another site its levels may differ.", "Only the nearest neighbours are listed, so longer bonds may be left out.", "The remaining notes are on the crystal's structure and ground state.", "Without spin–orbit coupling, a narrow gap in r²SCAN+rVV10 of a compound of Sb, Te, Hg or Tl can be too wide as well as too narrow.", "With spin–orbit coupling a gap in r²SCAN+rVV10 is usually too narrow, so it needn't be nearer the real one than the gap without."], "caution": "Some of these results are doubtful; see the notes after them.", "values": {"host_band_gap_eV": 1.23, "stable_charges": [1, 0], "further_charges_may_be_stable": true, "transition_levels": [{"charges": "+1/0", "above_valence_band_eV": 1.23, "below_conduction_band_eV": 0.01, "kind": "shallow donor"}], "formation_energy_with_fermi_level_at_valence_band_top_eV": {"+1": 0.9, "0": 2.13}, "formation_energy_with_fermi_level_in_mid_gap_eV": 1.52, "growth_for_these_energies": {"favours_the_defect": "most", "chemical_potentials_from_elements_at_0_K_eV": {"Se": -0.15, "Tl": -0.59}, "in_equilibrium_with": ["solid TlBSe₂ (structure by analogy)", "solid TlSe from the Materials Project"]}, "opposite_growth": {"chemical_potentials_from_elements_at_0_K_eV": {"Se": -0.31, "Tl": -0.48}, "in_equilibrium_with": ["solid Tl₄B₉Se₉ (structure by analogy)", "solid Tl₂Se (structure by analogy)"], "adds_to_formation_energy_eV": 0.27}}, "structure": {"cell": {"a": 5.546, "b": 10.098, "c": 6.832, "beta": 97.01}, "sites": [["Tl", "2e", 0.1921, 0.25, 0.0201], ["Tl", "4f", 0.2679, 0.5571, 0.6672], ["B", "2e", 0.6071, 0.25, 0.7389], ["Se", "2e", 0.3106, 0.25, 0.5519], ["Se", "4f", 0.2456, 0.5822, 0.1669]], "relaxed_in": "r²SCAN+rVV10", "starting_structure": "a measured one from the Crystallography Open Database"}, "ground_state": {"method": "r²SCAN+rVV10", "program": "our DFT code", "energy_above_hull_meV_per_atom": 0, "magnetic_order": "none"}, "notes_on_the_results": {"notes": ["Aligned by the mean electrostatic potential, HSE06's valence-band top lies 0.10 eV below r²SCAN+rVV10's, and its conduction-band bottom 0.09 eV above r²SCAN+rVV10's, whose gap is 1.05 eV with the supercell's settings. These values leave out spin–orbit coupling, which narrows the ground state's gap by 0.14 eV. Unless it is said below, a deep level stays put while those edges move, so its depth changes by that edge's shift.", "The level (+1/0) is shallow: no supercell had that charge, and a hydrogen-like model with a calculated band mass of 0.28 free-electron masses binds it by under 0.01 eV.", "At a charge of +1, it has 4 Se at 2.61 to 2.68 Å, 1 Tl at 3.01 Å and 2 B at 3.03 to 3.08 Å, where Tl had 6 Se at 3.13 to 3.51 Å, 2 B at 3.53 to 3.63 Å and 1 Tl at 3.70 Å (of which 1 Tl is now 3.99 Å away and 2 Se are now 4.71 to 4.75 Å away), and lies 1.6 Å off the site, and one Tl atom has moved 0.8 Å away from the defect's site.", "No run was made at a charge of 0, so a deeper state there isn't ruled out. No run was made at a negative charge, since the search stops where PBEsol shows no level of the defect's own for more electrons, so such a state isn't ruled out."], "on_the_method": {"known_error": "This sort of defect wasn't checked systematically, but donors' levels deeper than 0.1 eV were 0.4 eV from measured ones on average, and anion vacancies' 0.6 eV; formation energies were 0.5 eV off for Schottky and Frenkel pairs, nearly all in halides, and a like calculation of neutral oxygen vacancies was 0.8 eV off."}}, "run_times": {"this_property": ["Our DFT code, r²SCAN single point (14 atoms, 24 k-points): 13 s on 4 vCPUs (AMD EPYC).", "Our DFT code, r²SCAN single point (14 atoms, 108 k-points): 11 s on 16 vCPUs (AMD EPYC).", "Our DFT code, r²SCAN single point with band energies, 3 runs (14 atoms, 24 k-points): from 10 s (bands at 57 k-points) to 13 s (bands at 78 k-points) on 16 vCPUs (AMD EPYC), summing to 33 s.", "Our DFT code, HSE06 single point with band energies (14 atoms, 40 k-points, bands at 5 k-points): 4.2 min on 16 vCPUs (AMD EPYC).", "Our DFT code, r²SCAN single point with band energies (14 atoms, 72 k-points, bands at 4 k-points): 17 s on 4 vCPUs (AMD EPYC).", "Our DFT code, r²SCAN DFPT Γ-point phonons, permittivity and Born charges with their ground state (14 atoms, 60 k-points, further k-points of its own for the field's response): 2.7 min on 16 vCPUs (AMD EPYC).", "pydefect, finite-size charge corrections, 12 runs: 2 to 3 s each on 4 vCPUs, summing to 28 s.", "Its runs, timed or not, include those on the perfect crystal, and any on an element, but not those behind its hull of competing phases."]}}